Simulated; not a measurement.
{"formula": "NaSrScCl6", "space_group": "P-31c", "property": "effective masses", "method": {"name": "r²SCAN+rVV10 without spin–orbit coupling or phonons, as the bare bands' conductivity masses, averaged over each edge's carriers at 300 K", "program": "The DFT code and BoltzTraP2 26.3.1"}, "notes": ["A carrier's mass is the harmonic mean over directions.", "The distance to the next band is the least at one k-point, among the states within 0.1 eV of the edge.", "Values are capped at 50 mₑ. A heavier mass is only rough, and the interpolation's noise can make it far too light.", "The remaining notes are on the crystal's structure and ground state.", "The gap of a halide in r²SCAN+rVV10 is typically 25 to 35% too narrow, by our tests."], "caution": "Some of these results are doubtful; see the notes after them.", "structure": {"cell": {"a": 6.937, "c": 11.582}, "sites": [["Na", "2b", 0, 0, 0], ["Sr", "2c", "1/3", "2/3", 0.25], ["Sc", "2d", "2/3", "1/3", 0.25], ["Cl", "12i", 0.0425, 0.3685, 0.6264]], "relaxed_in": "r²SCAN+rVV10", "starting_structure": "a calculated one from the Alexandria database"}, "values": {"electron_mass_mₑ": 16, "electron_masses_by_direction_mₑ": {"in the ab plane": 11, "along c": "over 50"}, "electron_density_of_states_mass_mₑ": 22, "effective_density_of_conduction_states_at_300_K_per_cm3": 2.6e+21, "conduction_bottom_at": "M", "distance_to_the_next_conduction_band_eV": 0.0, "hole_mass_mₑ": 2.5, "hole_masses_by_direction_mₑ": {"in the ab plane": 6.6, "along c": 1.1}, "hole_density_of_states_mass_mₑ": 3.1, "effective_density_of_valence_states_at_300_K_per_cm3": 1.4e+20, "valence_top_at": "Γ", "distance_to_the_next_valence_band_eV": 0.03}, "ground_state": {"method": "r²SCAN+rVV10", "program": "dft", "energy_above_hull_meV_per_atom": 32, "magnetic_order": "none"}, "notes_on_the_results": {"notes": ["Electrons, whose edge lies at M: 11.3 mₑ in the ab plane and 65 along c, with a harmonic mean of 15.6. Their density-of-states mass, with all bands and valleys, is 22.0 mₑ. At the edge's own wavevector, the next band lies 0.01 eV higher. Among the states within 0.1 eV of the edge, that vertical distance falls to zero.", "HSE06 puts the conduction bottom at L, so the electrons' masses may differ from these."], "on_the_method": {"known_error": "We have no test on bands as narrow as its electrons', whose masses depend strongly on the functional, and whose real carriers often hop as small polarons, while in our tests the holes' masses of nine semiconductors were 13% off HSE06's."}}, "run_times": {"this_property": ["r²SCAN+rVV10 single point with band energies, 5 runs (18 atoms, 32 k-points): from 6 s (bands at 24 k-points) to 29 s (bands at 320 k-points) on 16 vCPUs (Intel Xeon), summing to 1.7 min.", "r²SCAN+rVV10 single point with band energies (18 atoms, 32 k-points, bands at 1 k-point): 12 s on 4 vCPUs (Intel Xeon).", "BoltzTraP2, band interpolation and Boltzmann transport (18 atoms, 12 bands, 388 irreducible k-points): 6 s on 4 vCPUs (AMD EPYC).", "Together these used 28 vCPU-minutes."]}}